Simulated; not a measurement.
{"formula": "NaTiSnCl6", "space_group": "C2/c", "property": "Bader charges", "method": {"name": "r²SCAN+U+rVV10 (U = 1.4 eV on Ti), with Bader's analysis of the density", "program": "our DFT code", "known_error": "In our tests on over 100 crystals, our DFT code's and VASP's mean charges of an element differed by 0.01 e in the median, and by about 0.3 e at most, in perchlorates, where our DFT code's match a calculation with all the electrons."}, "notes": ["A Bader charge is not an oxidation state: in a salt it's usually smaller, and in an alloy it also counts how the atoms share the space.", "Our own script averages the atoms' charges, and gives any maximum of the density on a bond between two like atoms of a non-metal or metalloid to those atoms.", "The values leave out spin–orbit coupling.", "The remaining notes are on the crystal's structure and ground state.", "The crystal's structure is within 0.1 Å of space group P-31c.", "In our tests on five chlorides and bromides, the gap in r²SCAN with a U was up to 1.5 eV too narrow.", "r²SCAN+U+rVV10 can choose the wrong magnetic order, or give one to a crystal that really has none.", "A U can give moments to a compound with one d electron that really has none, as it does the metal SrVO₃, and VO₂, whose ions really pair.", "With a U, an order of the d orbitals can distort a crystal far more than it really does."], "caution": "The crystal's structure or ground state is in some doubt; see the notes after the results.", "structure": {"cell": {"a": 6.699, "b": 11.525, "c": 11.831, "beta": 90.05}, "sites": [["Na", "4e", 0, 0.3333, 0.25], ["Ti", "4e", 0, 0.6666, 0.25], ["Sn", "4a", 0, 0, 0], ["Cl", "8f", 0.1439, 0.4833, 0.8704], ["Cl", "8f", 0.1544, 0.1866, 0.8695], ["Cl", "8f", 0.2002, 0.1696, 0.3695]], "relaxed_in": "r²SCAN+U+rVV10 (U = 1.4 eV on Ti)", "starting_structure": "a calculated one from the Alexandria database"}, "values": {"mean_charges_e": {"Na": 0.88, "Ti": 1.93, "Sn": 1.41, "Cl": -0.7}, "mean_basin_volumes_Å3": {"Na": 8.7, "Ti": 9.6, "Sn": 22.5, "Cl": 31.1}}, "ground_state": {"method": "r²SCAN+U+rVV10", "program": "our DFT code", "energy_above_hull_meV_per_atom": 36, "magnetic_order": "antiferromagnetic", "kind_of_order_is_decided_in_this_method": false}, "notes_on_the_results": {"notes": ["The remaining notes are on the crystal's structure and ground state.", "The crystal's relaxation began in space group P-31c with 18 atoms in the primitive cell, and didn't keep that symmetry.", "The magnetic order is undecided, since the lowest states are too close to rank with confidence.", "The gap depends on the order: in r²SCAN+U+rVV10 and on the same k-points, another state, with a net moment of 1.0 μB per formula unit, has a gap that is 0.28 eV narrower."]}, "run_times": {"this_property": ["Our DFT code, r²SCAN+U+rVV10 single point with Bader charges (18 atoms, 108 k-points, spin-polarised): 74 s on 16 vCPUs (Intel Xeon)."]}}